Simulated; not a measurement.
{"material": "monolayer PtSe₂ on Ti(11-20)", "family": "contacts to monolayer semiconductors", "design": {"channel": "PtSe2", "contact": "Ti", "face": "(11-20)"}, "system": "monolayer PtSe₂ on Ti(11-20)", "channel": "PtSe₂", "contact": "Ti", "contact_structure": "hcp", "contact_face": "(11-20)", "method": "One unstrained sheet on a slab of the contact, relaxed in r²SCAN+rVV10 by our DFT code, with 0.1 eV of Gaussian smearing, from a structure that the learned potential PET-MAD had chosen and relaxed. The free sheet's HSE06 band edges, with spin–orbit shifts from r²SCAN in VASP, are placed by the electrostatic potential at the sheet's innermost atoms. The values are the cells' weighted mean.", "check_against_measurements": {"summary": "Against published spectra of 18 monolayers on clean conductors (such as those of Bruix et al.), hole barriers were 0.20 eV off (root mean square, and 0.64 at worst), and the change from one channel to another 0.13 eV off, while three monolayer transistors' electron barriers (Xing et al. and Liu et al.) were 0.16 to 0.63 eV under the calculated ones. The change from one contact to another is much less sure: in those spectra it was 0.23 eV off, no better than predicting no change (0.20), and in devices, mostly of thicker flakes that were calculated as one sheet, it was 0.34 eV off against 0.42, a gain that rests on one laboratory's series, with only 5 of 14 large calculated changes measured at half their size or more. One more measured contact gave no result, as its relaxation didn't settle. A later comparison, with one spectrum each of MoSSe, WSSe, PtTe₂, phosphorene, arsenene and PbI₂ (such as that of Sakano et al.), was worse: their hole barriers were 0.38 eV off (0.73 for phosphorene), and a change of channel 0.41 eV, against 0.73 for predicting none. Beyond those, only the dichalcogenides of Mo and W, PtSe₂, InSe and GaSe were compared. The other properties, the metallic compounds and most of the other contacts weren't.", "properties": {"electron barrier": {"bar": "missed, with an error of 0.23 eV in a change of contact in spectra, against 0.20 for predicting no change, though it met the bar in devices and, over all the spectra, for a change of channel", "least_change_taken_as_resolved": "0.45 eV"}, "hole barrier": {"bar": "missed, with an error of 0.23 eV in a change of contact in spectra, against 0.20 for predicting no change, though it met the bar in devices and, over all the spectra, for a change of channel", "least_change_taken_as_resolved": "0.45 eV"}}, "failed": {"a barrier's change between two contacts, against spectra": "an error in a change of 0.23 eV, against a bar of 0.40 and 0.20 for predicting no change, though it beat that against devices"}}, "limits": "This is an ideal, clean and static contact to an undoped sheet, unlike a metal that is evaporated straight onto one. The free sheet's edges are moved rigidly, which leaves out the contact's screening of the gap and the mixing of their states. Barriers read from transistors can be far lower. Only pure Fe, Co and Ni have spin, and no charge density wave is looked for, though a contact's free top layer can relax into one. The sheet can shift one thin slab's work function by up to about 0.3 eV.", "caution": "Some of these results are doubtful; see the notes after them.", "definitions": "The electron barrier is the sheet's conduction edge less the Fermi level, and the hole barrier the Fermi level less its valence edge. The spacing is between the two facing planes of atoms. The work of separation parts the two without letting either relax.", "free_sheet": {"structure": "1T", "lattice_A": [3.684, 3.684], "ionisation_energy_eV": 5.874, "electron_affinity_eV": 4.133}, "values": {"electron_barrier_eV": 1.957, "hole_barrier_eV": -0.216, "work_function_of_slab_underside_eV": 3.285, "vacuum_level_change_on_adding_sheet_eV": 1.947, "rigid_work_of_separation_J_per_m2": 6.99, "spacing_between_outer_planes_A": 0.982}, "cells": [{"contact_thickness": "6 planes", "contact_strains": [0.021, -0.0182], "area_A2": 211.62, "weight": 0.5, "values": {"electron_barrier_eV": 2.078, "hole_barrier_eV": -0.336, "work_function_of_slab_underside_eV": 3.275, "vacuum_level_change_on_adding_sheet_eV": 2.077, "rigid_work_of_separation_J_per_m2": 7.322, "spacing_between_outer_planes_A": 0.928}, "largest_force_eV_per_A": 0.027, "structure_from_learned_potential": {"cell_A": [[-11.053, 0.0, 0.0], [-3.684, -19.145, 0.0], [0.0, 0.0, 26.493]], "symbols": ["Pt", "Se", "Se", "Pt", "Se", "Se", "Pt", "Se", "Se", "Pt", "Se", "Se", "Pt", "Se", "Se", "Pt", "Se", "Se", "Pt", "Se", "Se", "Pt", "Se", "Se", "Pt", "Se", "Se", "Pt", "Se", "Se", "Pt", "Se", "Se", "Pt", "Se", "Se", "Pt", "Se", "Se", "Pt", "Se", "Se", "Pt", "Se", "Se", "Pt", "Se", "Se", "Pt", "Se", "Se", "Pt", "Se", "Se", "Ti", "Ti", "Ti", "Ti", "Ti", "Ti", "Ti", "Ti", "Ti", "Ti", "Ti", "Ti", "Ti", "Ti", "Ti", "Ti", "Ti", "Ti", "Ti", "Ti", "Ti", "Ti", "Ti", "Ti", "Ti", "Ti", "Ti", "Ti", "Ti", "Ti", "Ti", "Ti", "Ti", "Ti", "Ti", "Ti", "Ti", "Ti", "Ti", "Ti", "Ti", "Ti", "Ti", "Ti", "Ti", "Ti", "Ti", "Ti", "Ti", "Ti", "Ti", "Ti", "Ti", "Ti", "Ti", "Ti", "Ti", "Ti", "Ti", "Ti", "Ti", "Ti", "Ti", "Ti", "Ti", "Ti", "Ti", "Ti", "Ti", "Ti", "Ti", "Ti", "Ti", "Ti", "Ti", "Ti", "Ti", "Ti", "Ti", "Ti", "Ti", "Ti", "Ti", "Ti", "Ti", "Ti", "Ti", "Ti", "Ti", "Ti", "Ti", "Ti", "Ti", "Ti", "Ti", "Ti", "Ti", "Ti", "Ti", "Ti", "Ti", "Ti", "Ti", "Ti", "Ti", "Ti", "Ti", "Ti"], "positions_A": [[-22.905, -23.278, 17.701], [-22.293, -20.856, 17.35], [-19.547, -22.082, 15.203], [-18.59, -23.476, 17.068], [-18.49, -21.477, 18.549], [-16.404, -21.13, 15.306], [-19.757, -20.073, 17.123], [-20.183, -18.509, 18.967], [-17.384, -17.923, 15.213], [-14.396, -22.73, 17.539], [-14.474, -20.305, 17.828], [-11.665, -23.253, 15.2], [-16.913, -19.83, 17.673], [-16.526, -17.759, 18.91], [-14.002, -17.191, 15.576], [-18.679, -16.653, 18.915], [-18.29, -14.366, 19.493], [-16.599, -15.183, 16.596], [-20.181, -13.598, 17.8], [-20.706, -11.295, 18.472], [-18.614, -12.375, 16.311], [-13.103, -20.048, 15.645], [-12.802, -17.327, 19.04], [-9.732, -18.738, 15.28], [-14.572, -16.147, 17.8], [-14.618, -14.23, 19.283], [-12.719, -14.885, 13.809], [-16.666, -13.159, 18.039], [-17.035, -11.031, 19.277], [-14.751, -12.171, 16.734], [-18.742, -10.182, 17.42], [-18.945, -8.076, 18.556], [-16.63, -10.351, 15.246], [-10.542, -16.624, 18.526], [-11.116, -14.324, 19.052], [-9.421, -15.678, 16.299], [-12.922, -13.532, 17.643], [-13.179, -10.532, 19.458], [-11.473, -12.649, 15.689], [-15.287, -9.437, 19.178], [-14.429, -7.247, 19.373], [-13.166, -9.478, 15.47], [-16.694, -7.194, 18.598], [-17.0, -4.83, 18.511], [-14.515, -6.247, 15.439], [-11.492, -10.623, 17.185], [-11.348, -8.952, 19.032], [-10.075, -8.189, 15.332], [-12.16, -6.717, 18.579], [-12.848, -4.421, 18.456], [-11.236, -5.136, 15.335], [-9.524, -6.653, 17.261], [-9.781, -5.282, 19.208], [-6.693, -7.292, 15.31], [-0.444, 0.089, 14.439], [-7.083, -1.87, 14.578], [-2.47, -4.152, 14.389], [-8.865, -6.225, 14.327], [-4.412, -8.326, 14.384], [-10.845, -10.484, 14.498], [-6.184, -12.762, 14.262], [-14.471, -14.403, 15.597], [-8.461, -16.746, 14.33], [-10.342, -2.94, 14.527], [-5.763, -5.133, 14.363], [-1.212, -7.283, 14.479], [-7.891, -9.43, 14.518], [-3.416, -11.408, 14.321], [-9.223, -13.595, 14.856], [-5.735, -15.611, 14.12], [-11.933, -17.93, 14.38], [-3.868, -0.794, 14.297], [-5.983, -18.056, 12.617], [-8.982, -0.978, 12.853], [-4.42, -3.171, 12.66], [-10.964, -5.308, 12.712], [-6.43, -7.417, 12.686], [-1.874, -9.562, 12.756], [-8.533, -11.647, 12.807], [-3.915, -13.831, 12.795], [-10.535, -15.787, 12.813], [-1.732, -1.844, 12.669], [-8.268, -3.882, 12.633], [-3.712, -6.096, 12.73], [-10.27, -8.219, 12.669], [-5.831, -10.309, 12.677], [-12.16, -12.571, 12.976], [-7.886, -14.49, 12.681], [-3.339, -16.712, 12.873], [-9.91, -18.788, 12.686], [-8.188, -17.018, 11.299], [-3.684, -19.145, 11.299], [-6.55, -2.127, 11.299], [-2.047, -4.254, 11.299], [-8.597, -6.382, 11.299], [-4.094, -8.509, 11.299], [-10.644, -10.636, 11.299], [-6.141, -12.763, 11.299], [-12.691, -14.89, 11.299], [-4.026, -0.709, 11.299], [-10.576, -2.836, 11.299], [-6.072, -4.964, 11.299], [-1.569, -7.091, 11.299], [-8.119, -9.218, 11.299], [-3.616, -11.345, 11.299], [-10.166, -13.472, 11.299], [-5.663, -15.6, 11.299], [-12.213, -17.727, 11.299], [-10.439, -15.954, 9.803], [-5.936, -18.081, 9.803], [-8.802, -1.064, 9.803], [-4.298, -3.191, 9.803], [-10.849, -5.318, 9.803], [-6.345, -7.445, 9.803], [-1.842, -9.572, 9.803], [-8.392, -11.7, 9.803], [-3.889, -13.827, 9.803], [-9.962, -18.79, 9.803], [-1.774, -1.773, 9.803], [-8.324, -3.9, 9.803], [-3.821, -6.027, 9.803], [-10.371, -8.154, 9.803], [-5.868, -10.282, 9.803], [-12.418, -12.409, 9.803], [-7.915, -14.536, 9.803], [-3.412, -16.663, 9.803], [-12.691, -14.89, 8.344], [-8.188, -17.018, 8.344], [-3.684, -19.145, 8.344], [-6.55, -2.127, 8.344], [-2.047, -4.254, 8.344], [-8.597, -6.382, 8.344], [-4.094, -8.509, 8.344], [-10.644, -10.636, 8.344], [-6.141, -12.763, 8.344], [-12.213, -17.727, 8.344], [-4.026, -0.709, 8.344], [-10.576, -2.836, 8.344], [-6.072, -4.964, 8.344], [-1.569, -7.091, 8.344], [-8.119, -9.218, 8.344], [-3.616, -11.345, 8.344], [-10.166, -13.472, 8.344], [-5.663, -15.6, 8.344], [-3.889, -13.827, 7.0], [-10.439, -15.954, 7.0], [-5.936, -18.081, 7.0], [-8.802, -1.064, 7.0], [-4.298, -3.191, 7.0], [-10.849, -5.318, 7.0], [-6.345, -7.445, 7.0], [-1.842, -9.572, 7.0], [-8.392, -11.7, 7.0], [-3.412, -16.663, 7.0], [-9.962, -18.79, 7.0], [-1.774, -1.773, 7.0], [-8.324, -3.9, 7.0], [-3.821, -6.027, 7.0], [-10.371, -8.154, 7.0], [-5.868, -10.282, 7.0], [-12.418, -12.409, 7.0], [-7.915, -14.536, 7.0]]}, "structure_after_dft": {"cell_A": [[-11.053, 0.0, 0.0], [-3.684, -19.145, 0.0], [0.0, 0.0, 26.493]], "symbols": ["Pt", "Se", "Se", "Pt", "Se", "Se", "Pt", "Se", "Se", "Pt", "Se", "Se", "Pt", "Se", "Se", "Pt", "Se", "Se", "Pt", "Se", "Se", "Pt", "Se", "Se", "Pt", "Se", "Se", "Pt", "Se", "Se", "Pt", "Se", "Se", "Pt", "Se", "Se", "Pt", "Se", "Se", "Pt", "Se", "Se", "Pt", "Se", "Se", "Pt", "Se", "Se", "Pt", "Se", "Se", "Pt", "Se", "Se", "Ti", "Ti", "Ti", "Ti", "Ti", "Ti", "Ti", "Ti", "Ti", "Ti", "Ti", "Ti", "Ti", "Ti", "Ti", "Ti", "Ti", "Ti", "Ti", "Ti", "Ti", "Ti", "Ti", "Ti", "Ti", "Ti", "Ti", "Ti", "Ti", "Ti", "Ti", "Ti", "Ti", "Ti", "Ti", "Ti", "Ti", "Ti", "Ti", "Ti", "Ti", "Ti", "Ti", "Ti", "Ti", "Ti", "Ti", "Ti", "Ti", "Ti", "Ti", "Ti", "Ti", "Ti", "Ti", "Ti", "Ti", "Ti", "Ti", "Ti", "Ti", "Ti", "Ti", "Ti", "Ti", "Ti", "Ti", "Ti", "Ti", "Ti", "Ti", "Ti", "Ti", "Ti", "Ti", "Ti", "Ti", "Ti", "Ti", "Ti", "Ti", "Ti", "Ti", "Ti", "Ti", "Ti", "Ti", "Ti", "Ti", "Ti", "Ti", "Ti", "Ti", "Ti", "Ti", "Ti", "Ti", "Ti", "Ti", "Ti", "Ti", "Ti", "Ti", "Ti", "Ti", "Ti", "Ti", "Ti"], "positions_A": [[-22.582, -22.956, 18.083], [-22.094, -20.719, 17.39], [-19.495, -22.13, 15.262], [-18.286, -23.316, 17.177], [-18.143, -21.256, 18.499], [-16.239, -21.222, 15.29], [-19.621, -20.005, 17.111], [-20.029, -18.159, 18.732], [-17.424, -17.82, 15.228], [-14.158, -22.541, 18.054], [-14.491, -20.196, 17.778], [-11.635, -23.302, 15.29], [-16.861, -19.535, 17.086], [-16.572, -17.619, 18.69], [-14.226, -17.044, 15.224], [-18.615, -16.266, 18.672], [-18.061, -14.182, 19.691], [-16.512, -14.702, 16.419], [-20.121, -13.79, 18.385], [-20.609, -11.342, 18.515], [-19.123, -12.848, 16.214], [-12.951, -20.021, 15.744], [-12.394, -17.432, 17.728], [-9.558, -18.74, 15.261], [-14.457, -16.022, 17.408], [-14.38, -14.612, 19.36], [-13.042, -14.697, 13.691], [-16.201, -13.036, 18.716], [-17.28, -10.971, 19.242], [-14.512, -11.848, 17.25], [-18.815, -10.541, 17.055], [-18.917, -8.307, 18.243], [-16.742, -10.482, 15.388], [-10.359, -16.266, 18.32], [-11.078, -14.352, 19.596], [-10.424, -15.691, 15.392], [-12.74, -13.146, 18.342], [-13.592, -10.287, 20.226], [-11.765, -12.579, 15.448], [-15.56, -9.352, 19.238], [-14.568, -7.19, 19.281], [-13.25, -9.361, 15.435], [-16.762, -7.222, 18.253], [-16.757, -4.791, 18.5], [-14.529, -6.256, 15.458], [-11.567, -10.861, 17.255], [-11.784, -9.232, 19.074], [-10.014, -8.445, 15.345], [-12.338, -7.053, 18.262], [-12.588, -4.651, 18.432], [-11.219, -5.151, 15.319], [-9.741, -6.923, 17.273], [-9.402, -5.347, 19.034], [-6.741, -7.301, 15.284], [-0.419, 0.011, 14.461], [-7.01, -1.881, 14.653], [-2.455, -4.162, 14.446], [-8.974, -6.255, 14.431], [-4.527, -8.395, 14.497], [-10.974, -10.486, 14.315], [-6.232, -12.969, 14.507], [-14.153, -13.939, 15.904], [-8.44, -16.719, 14.249], [-10.18, -2.942, 14.575], [-5.752, -5.164, 14.389], [-1.246, -7.248, 14.45], [-7.858, -9.444, 14.418], [-3.43, -11.425, 14.565], [-9.618, -13.514, 14.416], [-5.498, -15.707, 14.114], [-11.893, -17.93, 14.715], [-3.688, -0.867, 14.38], [-6.024, -18.117, 12.631], [-8.92, -0.965, 12.832], [-4.437, -3.158, 12.68], [-10.965, -5.244, 12.7], [-6.442, -7.416, 12.673], [-1.991, -9.48, 12.755], [-8.482, -11.644, 12.699], [-4.09, -13.66, 12.808], [-10.559, -15.869, 12.748], [-1.675, -1.884, 12.691], [-8.215, -3.92, 12.694], [-3.701, -6.135, 12.744], [-10.308, -8.156, 12.697], [-5.762, -10.395, 12.751], [-12.277, -12.405, 12.735], [-7.848, -14.522, 12.631], [-3.298, -16.733, 12.705], [-9.868, -18.86, 12.71], [-8.188, -17.018, 11.258], [-3.684, -19.145, 11.258], [-6.55, -2.127, 11.258], [-2.047, -4.254, 11.258], [-8.597, -6.382, 11.258], [-4.094, -8.509, 11.258], [-10.644, -10.636, 11.258], [-6.141, -12.763, 11.258], [-12.691, -14.89, 11.258], [-4.026, -0.709, 11.258], [-10.576, -2.836, 11.258], [-6.072, -4.964, 11.258], [-1.569, -7.091, 11.258], [-8.119, -9.218, 11.258], [-3.616, -11.345, 11.258], [-10.166, -13.472, 11.258], [-5.663, -15.6, 11.258], [-12.213, -17.727, 11.258], [-10.439, -15.954, 9.827], [-5.936, -18.081, 9.827], [-8.802, -1.064, 9.827], [-4.298, -3.191, 9.827], [-10.849, -5.318, 9.827], [-6.345, -7.445, 9.827], [-1.842, -9.572, 9.827], [-8.392, -11.7, 9.827], [-3.889, -13.827, 9.827], [-9.962, -18.79, 9.827], [-1.774, -1.773, 9.827], [-8.324, -3.9, 9.827], [-3.821, -6.027, 9.827], [-10.371, -8.154, 9.827], [-5.868, -10.282, 9.827], [-12.418, -12.409, 9.827], [-7.915, -14.536, 9.827], [-3.412, -16.663, 9.827], [-12.691, -14.89, 8.398], [-8.188, -17.018, 8.398], [-3.684, -19.145, 8.398], [-6.55, -2.127, 8.398], [-2.047, -4.254, 8.398], [-8.597, -6.382, 8.398], [-4.094, -8.509, 8.398], [-10.644, -10.636, 8.398], [-6.141, -12.763, 8.398], [-12.213, -17.727, 8.398], [-4.026, -0.709, 8.398], [-10.576, -2.836, 8.398], [-6.072, -4.964, 8.398], [-1.569, -7.091, 8.398], [-8.119, -9.218, 8.398], [-3.616, -11.345, 8.398], [-10.166, -13.472, 8.398], [-5.663, -15.6, 8.398], [-3.889, -13.827, 7.048], [-10.439, -15.954, 7.048], [-5.936, -18.081, 7.048], [-8.802, -1.064, 7.048], [-4.298, -3.191, 7.048], [-10.849, -5.318, 7.048], [-6.345, -7.445, 7.048], [-1.842, -9.572, 7.048], [-8.392, -11.7, 7.048], [-3.412, -16.663, 7.048], [-9.962, -18.79, 7.048], [-1.774, -1.773, 7.048], [-8.324, -3.9, 7.048], [-3.821, -6.027, 7.048], [-10.371, -8.154, 7.048], [-5.868, -10.282, 7.048], [-12.418, -12.409, 7.048], [-7.915, -14.536, 7.048]]}}, {"contact_thickness": "7 planes", "contact_strains": [0.021, -0.0182], "area_A2": 211.62, "weight": 0.5, "values": {"electron_barrier_eV": 1.836, "hole_barrier_eV": -0.095, "work_function_of_slab_underside_eV": 3.295, "vacuum_level_change_on_adding_sheet_eV": 1.817, "rigid_work_of_separation_J_per_m2": 6.657, "spacing_between_outer_planes_A": 1.036}, "largest_force_eV_per_A": 0.02, "structure_from_learned_potential": {"cell_A": [[-11.053, 0.0, 0.0], [-3.684, -19.145, 0.0], [0.0, 0.0, 28.178]], "symbols": ["Pt", "Se", "Se", "Pt", "Se", "Se", "Pt", "Se", "Se", "Pt", "Se", "Se", "Pt", "Se", "Se", "Pt", "Se", "Se", "Pt", "Se", "Se", "Pt", "Se", "Se", "Pt", "Se", "Se", "Pt", "Se", "Se", "Pt", "Se", "Se", "Pt", "Se", "Se", "Pt", "Se", "Se", "Pt", "Se", "Se", "Pt", "Se", "Se", "Pt", "Se", "Se", "Pt", "Se", "Se", "Pt", "Se", "Se", "Ti", "Ti", "Ti", "Ti", "Ti", "Ti", "Ti", "Ti", "Ti", "Ti", "Ti", "Ti", "Ti", "Ti", "Ti", "Ti", "Ti", "Ti", "Ti", "Ti", "Ti", "Ti", "Ti", "Ti", "Ti", "Ti", "Ti", "Ti", "Ti", "Ti", "Ti", "Ti", "Ti", "Ti", "Ti", "Ti", "Ti", "Ti", "Ti", "Ti", "Ti", "Ti", "Ti", "Ti", "Ti", "Ti", "Ti", "Ti", "Ti", "Ti", "Ti", "Ti", "Ti", "Ti", "Ti", "Ti", "Ti", "Ti", "Ti", "Ti", "Ti", "Ti", "Ti", "Ti", "Ti", "Ti", "Ti", "Ti", "Ti", "Ti", "Ti", "Ti", "Ti", "Ti", "Ti", "Ti", "Ti", "Ti", "Ti", "Ti", "Ti", "Ti", "Ti", "Ti", "Ti", "Ti", "Ti", "Ti", "Ti", "Ti", "Ti", "Ti", "Ti", "Ti", "Ti", "Ti", "Ti", "Ti", "Ti", "Ti", "Ti", "Ti", "Ti", "Ti", "Ti", "Ti", "Ti", "Ti", "Ti", "Ti", "Ti", "Ti", "Ti", "Ti", "Ti", "Ti", "Ti", "Ti", "Ti", "Ti", "Ti", "Ti", "Ti", "Ti", "Ti", "Ti"], "positions_A": [[-23.375, -27.229, 18.521], [-23.542, -25.141, 19.901], [-21.354, -26.44, 16.975], [-19.895, -28.026, 20.27], [-20.059, -25.66, 20.602], [-18.201, -25.322, 16.88], [-21.291, -24.422, 18.898], [-21.463, -22.465, 20.374], [-19.405, -22.074, 16.847], [-16.389, -27.064, 18.769], [-16.235, -25.051, 20.034], [-13.772, -27.503, 16.584], [-18.489, -24.354, 19.339], [-17.916, -22.137, 20.276], [-14.858, -24.271, 16.89], [-19.78, -20.732, 19.599], [-20.281, -18.659, 20.858], [-16.157, -21.068, 16.92], [-22.266, -17.779, 19.302], [-22.058, -15.421, 20.127], [-20.521, -17.043, 17.829], [-14.356, -23.572, 19.323], [-14.195, -22.076, 21.178], [-11.621, -23.145, 16.876], [-15.731, -21.284, 19.477], [-16.539, -18.99, 20.14], [-12.956, -19.927, 16.664], [-18.639, -18.307, 19.071], [-18.001, -15.956, 19.882], [-17.313, -17.957, 16.874], [-20.304, -14.731, 18.611], [-20.252, -12.515, 19.606], [-18.606, -14.732, 16.701], [-12.428, -21.09, 19.9], [-13.245, -18.779, 20.295], [-10.732, -20.074, 18.38], [-14.96, -17.77, 18.749], [-14.322, -15.09, 21.044], [-13.178, -16.701, 17.496], [-15.857, -15.151, 19.126], [-16.794, -12.833, 19.961], [-15.266, -13.751, 16.852], [-18.244, -11.584, 18.441], [-18.438, -9.57, 20.042], [-16.482, -10.523, 16.877], [-13.118, -14.642, 18.875], [-13.268, -12.833, 20.64], [-12.069, -12.77, 17.003], [-15.018, -11.269, 20.229], [-13.898, -9.188, 20.712], [-13.277, -9.474, 16.846], [-11.038, -11.093, 18.635], [-10.671, -9.015, 19.689], [-8.815, -11.639, 16.555], [-0.394, 0.251, 15.972], [-6.862, -1.883, 15.902], [-2.37, -4.088, 15.919], [-8.899, -6.206, 15.924], [-4.438, -8.349, 15.917], [-11.014, -10.558, 15.885], [-6.408, -12.664, 15.847], [-12.969, -14.852, 15.86], [-8.418, -16.982, 15.61], [-10.264, -2.947, 15.879], [-5.724, -5.074, 15.969], [-1.253, -7.228, 15.959], [-7.757, -9.416, 15.956], [-3.291, -11.575, 15.894], [-9.937, -13.811, 15.929], [-5.342, -15.812, 15.974], [-11.373, -17.918, 16.147], [-3.646, -0.855, 15.834], [-5.987, -18.05, 14.175], [-8.877, -0.946, 14.17], [-4.372, -3.129, 14.18], [-10.937, -5.226, 14.198], [-6.484, -7.363, 14.272], [-1.983, -9.538, 14.207], [-8.457, -11.685, 14.089], [-3.984, -13.832, 14.208], [-10.562, -15.957, 14.201], [-1.641, -1.837, 14.204], [-8.194, -3.948, 14.216], [-3.717, -6.078, 14.211], [-10.271, -8.169, 14.092], [-5.744, -10.312, 14.207], [-12.322, -12.51, 14.236], [-7.878, -14.602, 14.137], [-3.331, -16.737, 14.203], [-9.859, -18.865, 14.175], [-8.188, -17.018, 12.777], [-3.684, -19.145, 12.777], [-6.55, -2.127, 12.777], [-2.047, -4.254, 12.777], [-8.597, -6.382, 12.777], [-4.094, -8.509, 12.777], [-10.644, -10.636, 12.777], [-6.141, -12.763, 12.777], [-12.691, -14.89, 12.777], [-4.026, -0.709, 12.777], [-10.576, -2.836, 12.777], [-6.072, -4.964, 12.777], [-1.569, -7.091, 12.777], [-8.119, -9.218, 12.777], [-3.616, -11.345, 12.777], [-10.166, -13.472, 12.777], [-5.663, -15.6, 12.777], [-12.213, -17.727, 12.777], [-10.439, -15.954, 11.311], [-5.936, -18.081, 11.311], [-8.802, -1.064, 11.311], [-4.298, -3.191, 11.311], [-10.849, -5.318, 11.311], [-6.345, -7.445, 11.311], [-1.842, -9.572, 11.311], [-8.392, -11.7, 11.311], [-3.889, -13.827, 11.311], [-9.962, -18.79, 11.311], [-1.774, -1.773, 11.311], [-8.324, -3.9, 11.311], [-3.821, -6.027, 11.311], [-10.371, -8.154, 11.311], [-5.868, -10.282, 11.311], [-12.418, -12.409, 11.311], [-7.915, -14.536, 11.311], [-3.412, -16.663, 11.311], [-12.691, -14.89, 9.791], [-8.188, -17.018, 9.791], [-3.684, -19.145, 9.791], [-6.55, -2.127, 9.791], [-2.047, -4.254, 9.791], [-8.597, -6.382, 9.791], [-4.094, -8.509, 9.791], [-10.644, -10.636, 9.791], [-6.141, -12.763, 9.791], [-12.213, -17.727, 9.791], [-4.026, -0.709, 9.791], [-10.576, -2.836, 9.791], [-6.072, -4.964, 9.791], [-1.569, -7.091, 9.791], [-8.119, -9.218, 9.791], [-3.616, -11.345, 9.791], [-10.166, -13.472, 9.791], [-5.663, -15.6, 9.791], [-3.889, -13.827, 8.338], [-10.439, -15.954, 8.338], [-5.936, -18.081, 8.338], [-8.802, -1.064, 8.338], [-4.298, -3.191, 8.338], [-10.849, -5.318, 8.338], [-6.345, -7.445, 8.338], [-1.842, -9.572, 8.338], [-8.392, -11.7, 8.338], [-3.412, -16.663, 8.338], [-9.962, -18.79, 8.338], [-1.774, -1.773, 8.338], [-8.324, -3.9, 8.338], [-3.821, -6.027, 8.338], [-10.371, -8.154, 8.338], [-5.868, -10.282, 8.338], [-12.418, -12.409, 8.338], [-7.915, -14.536, 8.338], [-6.141, -12.763, 7.0], [-12.691, -14.89, 7.0], [-8.188, -17.018, 7.0], [-3.684, -19.145, 7.0], [-6.55, -2.127, 7.0], [-2.047, -4.254, 7.0], [-8.597, -6.382, 7.0], [-4.094, -8.509, 7.0], [-10.644, -10.636, 7.0], [-5.663, -15.6, 7.0], [-12.213, -17.727, 7.0], [-4.026, -0.709, 7.0], [-10.576, -2.836, 7.0], [-6.072, -4.964, 7.0], [-1.569, -7.091, 7.0], [-8.119, -9.218, 7.0], [-3.616, -11.345, 7.0], [-10.166, -13.472, 7.0]]}, "structure_after_dft": {"cell_A": [[-11.053, 0.0, 0.0], [-3.684, -19.145, 0.0], [0.0, 0.0, 28.178]], "symbols": ["Pt", "Se", "Se", "Pt", "Se", "Se", "Pt", "Se", "Se", "Pt", "Se", "Se", "Pt", "Se", "Se", "Pt", "Se", "Se", "Pt", "Se", "Se", "Pt", "Se", "Se", "Pt", "Se", "Se", "Pt", "Se", "Se", "Pt", "Se", "Se", "Pt", "Se", "Se", "Pt", "Se", "Se", "Pt", "Se", "Se", "Pt", "Se", "Se", "Pt", "Se", "Se", "Pt", "Se", "Se", "Pt", "Se", "Se", "Ti", "Ti", "Ti", "Ti", "Ti", "Ti", "Ti", "Ti", "Ti", "Ti", "Ti", "Ti", "Ti", "Ti", "Ti", "Ti", "Ti", "Ti", "Ti", "Ti", "Ti", "Ti", "Ti", "Ti", "Ti", "Ti", "Ti", "Ti", "Ti", "Ti", "Ti", "Ti", "Ti", "Ti", "Ti", "Ti", "Ti", "Ti", "Ti", "Ti", "Ti", "Ti", "Ti", "Ti", "Ti", "Ti", "Ti", "Ti", "Ti", "Ti", "Ti", "Ti", "Ti", "Ti", "Ti", "Ti", "Ti", "Ti", "Ti", "Ti", "Ti", "Ti", "Ti", "Ti", "Ti", "Ti", "Ti", "Ti", "Ti", "Ti", "Ti", "Ti", "Ti", "Ti", "Ti", "Ti", "Ti", "Ti", "Ti", "Ti", "Ti", "Ti", "Ti", "Ti", "Ti", "Ti", "Ti", "Ti", "Ti", "Ti", "Ti", "Ti", "Ti", "Ti", "Ti", "Ti", "Ti", "Ti", "Ti", "Ti", "Ti", "Ti", "Ti", "Ti", "Ti", "Ti", "Ti", "Ti", "Ti", "Ti", "Ti", "Ti", "Ti", "Ti", "Ti", "Ti", "Ti", "Ti", "Ti", "Ti", "Ti", "Ti", "Ti", "Ti", "Ti", "Ti"], "positions_A": [[-23.273, -28.022, 18.805], [-23.61, -25.472, 19.026], [-21.364, -26.443, 16.959], [-19.687, -28.1, 20.106], [-19.862, -25.749, 20.424], [-18.188, -25.395, 16.806], [-21.224, -24.565, 18.779], [-21.428, -22.77, 20.401], [-19.391, -22.073, 16.856], [-15.807, -27.87, 18.738], [-16.19, -25.536, 19.777], [-13.79, -27.523, 16.841], [-18.311, -24.415, 19.15], [-17.724, -22.358, 20.289], [-14.969, -24.265, 16.846], [-19.662, -21.132, 19.464], [-19.672, -19.304, 21.022], [-16.108, -21.116, 16.944], [-22.362, -18.049, 18.934], [-22.524, -15.674, 19.506], [-20.416, -17.38, 17.79], [-14.423, -23.836, 19.325], [-14.122, -22.405, 21.2], [-11.57, -23.139, 16.842], [-15.578, -21.382, 19.575], [-16.43, -19.121, 20.2], [-12.899, -20.002, 16.631], [-18.52, -18.52, 19.063], [-18.446, -16.15, 19.977], [-17.312, -17.959, 16.856], [-20.446, -14.975, 18.384], [-20.406, -12.827, 19.544], [-18.527, -14.76, 16.725], [-12.396, -21.355, 19.91], [-13.2, -18.977, 20.12], [-10.69, -20.354, 18.482], [-14.993, -17.643, 18.994], [-14.578, -15.073, 21.11], [-13.8, -16.899, 16.811], [-16.302, -15.348, 19.458], [-16.947, -12.889, 19.879], [-15.283, -13.66, 16.836], [-18.512, -11.395, 18.552], [-18.128, -9.822, 20.442], [-16.552, -10.488, 16.869], [-13.718, -15.109, 18.629], [-13.402, -13.146, 20.158], [-12.075, -12.637, 16.9], [-15.007, -11.427, 19.955], [-13.734, -9.496, 20.534], [-13.458, -9.39, 16.783], [-11.105, -11.267, 18.802], [-10.445, -9.55, 20.28], [-8.868, -11.693, 16.548], [-0.358, 0.167, 15.955], [-6.852, -1.881, 15.878], [-2.424, -4.084, 15.943], [-8.969, -6.2, 16.179], [-4.543, -8.334, 15.87], [-11.057, -10.511, 15.937], [-6.467, -12.619, 15.892], [-12.953, -14.764, 15.842], [-8.413, -16.994, 15.577], [-10.216, -3.01, 15.905], [-5.678, -5.106, 15.954], [-1.253, -7.26, 15.916], [-7.806, -9.42, 16.039], [-3.291, -11.561, 15.878], [-9.94, -13.926, 15.925], [-5.228, -15.82, 16.037], [-11.526, -17.86, 16.085], [-3.592, -0.889, 15.866], [-6.003, -18.083, 14.189], [-8.91, -0.993, 14.124], [-4.41, -3.124, 14.198], [-10.951, -5.258, 14.205], [-6.55, -7.308, 14.271], [-1.956, -9.5, 14.178], [-8.474, -11.663, 14.084], [-4.016, -13.795, 14.205], [-10.517, -15.972, 14.167], [-1.62, -1.833, 14.207], [-8.171, -4.019, 14.217], [-3.696, -6.053, 14.168], [-10.193, -8.195, 14.233], [-5.748, -10.334, 14.202], [-12.32, -12.414, 14.182], [-7.822, -14.573, 14.144], [-3.322, -16.711, 14.21], [-9.879, -18.876, 14.151], [-8.188, -17.018, 12.743], [-3.684, -19.145, 12.743], [-6.55, -2.127, 12.743], [-2.047, -4.254, 12.743], [-8.597, -6.382, 12.743], [-4.094, -8.509, 12.743], [-10.644, -10.636, 12.743], [-6.141, -12.763, 12.743], [-12.691, -14.89, 12.743], [-4.026, -0.709, 12.743], [-10.576, -2.836, 12.743], [-6.072, -4.964, 12.743], [-1.569, -7.091, 12.743], [-8.119, -9.218, 12.743], [-3.616, -11.345, 12.743], [-10.166, -13.472, 12.743], [-5.663, -15.6, 12.743], [-12.213, -17.727, 12.743], [-10.439, -15.954, 11.294], [-5.936, -18.081, 11.294], [-8.802, -1.064, 11.294], [-4.298, -3.191, 11.294], [-10.849, -5.318, 11.294], [-6.345, -7.445, 11.294], [-1.842, -9.572, 11.294], [-8.392, -11.7, 11.294], [-3.889, -13.827, 11.294], [-9.962, -18.79, 11.294], [-1.774, -1.773, 11.294], [-8.324, -3.9, 11.294], [-3.821, -6.027, 11.294], [-10.371, -8.154, 11.294], [-5.868, -10.282, 11.294], [-12.418, -12.409, 11.294], [-7.915, -14.536, 11.294], [-3.412, -16.663, 11.294], [-12.691, -14.89, 9.846], [-8.188, -17.018, 9.846], [-3.684, -19.145, 9.846], [-6.55, -2.127, 9.846], [-2.047, -4.254, 9.846], [-8.597, -6.382, 9.846], [-4.094, -8.509, 9.846], [-10.644, -10.636, 9.846], [-6.141, -12.763, 9.846], [-12.213, -17.727, 9.846], [-4.026, -0.709, 9.846], [-10.576, -2.836, 9.846], [-6.072, -4.964, 9.846], [-1.569, -7.091, 9.846], [-8.119, -9.218, 9.846], [-3.616, -11.345, 9.846], [-10.166, -13.472, 9.846], [-5.663, -15.6, 9.846], [-3.889, -13.827, 8.409], [-10.439, -15.954, 8.409], [-5.936, -18.081, 8.409], [-8.802, -1.064, 8.409], [-4.298, -3.191, 8.409], [-10.849, -5.318, 8.409], [-6.345, -7.445, 8.409], [-1.842, -9.572, 8.409], [-8.392, -11.7, 8.409], [-3.412, -16.663, 8.409], [-9.962, -18.79, 8.409], [-1.774, -1.773, 8.409], [-8.324, -3.9, 8.409], [-3.821, -6.027, 8.409], [-10.371, -8.154, 8.409], [-5.868, -10.282, 8.409], [-12.418, -12.409, 8.409], [-7.915, -14.536, 8.409], [-6.141, -12.763, 7.052], [-12.691, -14.89, 7.052], [-8.188, -17.018, 7.052], [-3.684, -19.145, 7.052], [-6.55, -2.127, 7.052], [-2.047, -4.254, 7.052], [-8.597, -6.382, 7.052], [-4.094, -8.509, 7.052], [-10.644, -10.636, 7.052], [-5.663, -15.6, 7.052], [-12.213, -17.727, 7.052], [-4.026, -0.709, 7.052], [-10.576, -2.836, 7.052], [-6.072, -4.964, 7.052], [-1.569, -7.091, 7.052], [-8.119, -9.218, 7.052], [-3.616, -11.345, 7.052], [-10.166, -13.472, 7.052]]}}], "notes_on_the_results": {"notes": ["in the first cell, the contact's top atoms have rearranged, by up to 1.80 Å over the learned potential's relaxation and DFT's, while the slab's underside was held flat, so the barriers and the step in the vacuum level include any change that this makes in the contact", "in the first cell, the atoms of the sheet's lowest plane lie from −0.84 to 2.72 Å over the contact's top plane, and the barriers are means over places that differ by up to 1.13 eV", "in the second cell, the atoms of the sheet's lowest plane lie from 0.62 to 2.56 Å over the contact's top plane, and the barriers are means over places that differ by up to 1.15 eV", "in the slab's own method the sheet's valence edge lies at +0.14 eV from the Fermi level, so with 0.1 eV of smearing holes enter that band and hold the Fermi level there; the hole barrier uses HSE06's edge with its spin–orbit shift, which lies at +0.08 eV from that one", "a bond in the sheet has changed by over 10%, so the barriers only say where the free sheet's edges would lie"]}, "run_times": ["starting structure from the learned potential PET-MAD, 2 runs (162 to 180 atoms): 225 to 252 s each on 16 vCPUs (AMD EPYC).", "r²SCAN+rVV10 relaxation in our DFT code, 5 runs (162 to 180 atoms): 3,800 to 5,918 s each on 60 vCPUs (AMD EPYC).", "r²SCAN+rVV10 single point in our DFT code, 2 runs (162 to 180 atoms): 458 to 807 s each on 60 vCPUs (Intel Xeon).", "r²SCAN+rVV10 single points on the whole and its two parts in our DFT code, 2 runs (162 to 180 atoms): 614 to 2,391 s each on 60 vCPUs (AMD EPYC, Intel Xeon)."]}